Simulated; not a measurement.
{"formula": "La2CoNi", "space_group": "P2_1/m", "property": "magnetic ground state among collinear orders", "method": {"name": "r²SCAN", "program": "dft", "known_error": "On metals of V to Ni other than oxides and halides in our tests, it told rightly whether a magnet has a net moment or is an antiferromagnet in 82 of 96, made strong magnets' net moments 14% too large on average, and gave moments to 13 of 22 that have no magnetic order. Its competing phases and elements may have used any of our builds. Put on one zero, their energies agreed within 0.13 meV per atom in nine of ten, but about one magnetic run in fifty ended in another state."}, "notes": ["The moments are spins alone, and a site's is that within a sphere whose radius is about 0.4 of its atom's shortest bond.", "A label such as La1 counts that element's sites, in the structure's order.", "r²SCAN puts the magnetic metals Cr, Fe and Co too low in energy beside many of their compounds, so one that has been made can seem unstable, most of all where that element is among its competing phases.", "Plain r²SCAN's moments in the antiferromagnetic metals that we tested were about right where the measured ones are large, but 1 to 2 μB too high where those are about 2 μB or less. Plain r²SCAN also gives moments, small or large, to many metals that have no magnetic order."], "caution": "Some of these results are doubtful; see the notes after them.", "structure": {"cell": {"a": 6.444, "b": 3.897, "c": 7.958, "beta": 108.01}, "sites": [["La", "2e", 0.2297, 0.25, 0.4304], ["La", "2e", 0.2293, 0.25, 0.9322], ["Co", "2e", 0.6078, 0.25, 0.7772], ["Ni", "2e", 0.6227, 0.25, 0.2818]], "relaxed_in": "r²SCAN", "starting_structure": "a calculated one from the Alexandria database"}, "values": {"magnetic_order": "antiferromagnetic", "kind_of_order_is_decided_in_this_method": true, "net_moment_μB_per_formula_unit": 0.0, "site_moments_μB": {"La1": [0.04, -0.04], "La2": [0.09, -0.09], "Co": [1.34, -1.34], "Ni": [0.31, -0.31]}, "list_of_orders": [{"order": "the ground state's order (spins opposed in none of the Co–Co pairs at 3.92 Å, all at 4.63 Å, all at 4.66 Å and none at 5.34 Å)", "energy_meV_per_magnetic_atom": -28}, {"order": "spins opposed in none of the Co–Co pairs at 3.92 Å, none at 4.63 Å, all at 4.66 Å and none at 5.34 Å", "energy_meV_per_magnetic_atom": -26}, {"order": "spins opposed in none of the Co–Co pairs at 3.92 Å, all at 4.63 Å, all at 4.66 Å and all at 5.34 Å", "energy_meV_per_magnetic_atom": -25}, {"order": "spins opposed in none of the Co–Co pairs at 3.92 Å, all at 4.63 Å, none at 4.66 Å and all at 5.34 Å", "energy_meV_per_magnetic_atom": -25}, {"order": "spins opposed in all of the Co–Co pairs at 3.92 Å, half at 4.63 Å, half at 4.66 Å and half at 5.34 Å", "energy_meV_per_magnetic_atom": -5.4}, {"order": "parallel spins", "energy_meV_per_magnetic_atom": 0}]}, "ground_state": {"method": "r²SCAN", "program": "dft", "energy_above_hull_meV_per_atom": 93}, "notes_on_the_results": {"notes": ["By their coarse meshes of k-points, the list's energies can be several meV off.", "Spins are parallel out to 3.90 Å, and opposed in all of the Co–Co pairs at 4.62 Å and in none at 5.55 Å. The spins form alternating (1 0 −2) layers, 3.8 Å apart. Only some starts reach its moments, and DFT often gives such a metal moments that the real one lacks, so this one's may not be real.", "This is the lowest state found from 22 collinear starts. The list's distances and energies, per Co, are from rougher runs with fewer k-points, on one structure close to the final one. With the two compared states relaxed and with the full k-points, this state lies 35 meV per Co below parallel spins. The list leaves out further states, from −4.7 up.", "Parallel spins gain 27 meV per Co over the state without moments, to which they first led, when they are relaxed from the opposed order's symmetrised structure and larger moments. That shifts atoms by up to 0.20 Å, and the gain includes any tilts or other moves that come with it. The comparison of the orders is with that state."]}}